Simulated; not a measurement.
{"formula": "K2Mg(CO3)2·4H2O", "space_group": "P2_1/c", "property": "band gap under pressure", "method": {"name": "r²SCAN+rVV10, from cells of slightly less and more volume with the shape and atoms relaxed, at 0 K", "program": "dft", "known_error": "In our tests of r²SCAN on nine mostly stiff crystals without moments, the gap's dE/d ln V was on average 1.0 eV from the measured one and its dE/dP 7 meV per GPa, though a soft crystal's error per GPa can be many times that."}, "notes": ["The remaining notes are on the crystal's structure and ground state.", "The gap in r²SCAN+rVV10 is typically 20 to 30% too narrow, by our tests."], "structure": {"cell": {"a": 6.707, "b": 6.178, "c": 12.005, "beta": 113.11}, "sites": [["K", "4e", 0.2284, 0.1359, 0.318], ["Mg", "2a", 0, 0, 0], ["H", "4e", 0.1958, 0.6528, 0.3601], ["H", "4e", 0.2112, 0.7015, 0.9757], ["H", "4e", 0.3125, 0.1836, 0.5772], ["H", "4e", 0.4313, 0.0942, 0.1126], ["C", "4e", 0.2581, 0.6416, 0.174], ["O", "4e", 0.109, 0.7168, 0.4032], ["O", "4e", 0.1227, 0.7005, 0.6472], ["O", "4e", 0.2975, 0.1605, 0.0545], ["O", "4e", 0.3137, 0.5456, 0.2768], ["O", "4e", 0.3384, 0.5772, 0.0977]], "relaxed_in": "r²SCAN+rVV10", "starting_structure": "a calculated one from the Materials Project"}, "values": {"gap_slope_with_pressure_meV_per_GPa": 204, "gap_slope_with_log_volume_eV": -6.21, "least_direct_gap_slope_with_log_volume_eV": -6.36, "hydrostatic_bulk_modulus_GPa": 30.5}, "ground_state": {"method": "r²SCAN+rVV10", "program": "dft", "energy_above_hull_meV_per_atom": 0, "band_gap_eV": 5.44, "magnetic_order": "none"}, "notes_on_the_results": {"notes": ["With 2% less and more volume (steps of 0.02 in ln V), and the shape and atoms relaxed, the pressure changes by +0.60 and −0.61 GPa, which is a bulk modulus of 30.5 GPa. Each 1% of volume changes a by 0.76%, b by 0.18% and c by 0.37%, and the angles too.", "The r²SCAN+rVV10 gap changes by +125 meV when squeezed and by −124 meV when stretched, so dE/d ln V is −6.21 eV and dE/dP is 203.9 meV per GPa.", "The least direct gap changes by +127 meV when squeezed and by −127 meV when stretched, so its dE/d ln V is −6.36 eV and its dE/dP is 208.8 meV per GPa."]}, "run_times": {"this_property": ["r²SCAN+rVV10 relaxation in a fixed cell, 9 runs (46 atoms, 90 k-points): from 26 s (5 steps) to 49 s (6 steps) on 16 vCPUs (AMD EPYC), summing to 5.2 min.", "r²SCAN+rVV10 single point with band energies, 3 runs (46 atoms, 24 k-points, bands at 37 k-points): 13 to 14 s each on 16 vCPUs, summing to 41 s.", "Together these used 95 vCPU-minutes."]}}